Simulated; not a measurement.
{"formula": "Zr2Fe2Ni5", "space_group": "C2/m", "property": "magnetic ground state among collinear orders", "method": {"name": "r²SCAN", "program": "dft", "known_error": "On metals of V to Ni other than oxides and halides in our tests, it told rightly whether a magnet has a net moment or is an antiferromagnet in 82 of 96, made strong magnets' net moments 14% too large on average, and gave moments to 13 of 22 that have no magnetic order. Its competing phases and elements may have used any of our builds. Put on one zero, their energies agreed within 0.13 meV per atom in nine of ten, but about one magnetic run in fifty ended in another state."}, "notes": ["The moments are spins alone, and a site's is that within a sphere whose radius is about 0.4 of its atom's shortest bond.", "A label such as Ni1 counts that element's sites, in the structure's order.", "Moments that are too large can reverse the polarisation's sign, as they do in iron.", "r²SCAN puts the magnetic metals Cr, Fe and Co too low in energy beside many of their compounds, so one that has been made can seem unstable, most of all where that element is among its competing phases.", "In our tests r²SCAN made most magnetic metals' net moments too large, a few by over half. A weak moment can be several times too large, and even a large one may not be real."], "caution": "Some of these results are doubtful; see the notes after them.", "structure": {"cell": {"a": 4.642, "b": 8.381, "c": 6.357, "beta": 107.63}, "sites": [["Zr", "4i", 0.3782, 0, 0.722], ["Fe", "4e", 0.25, 0.25, 0], ["Ni", "2a", 0, 0, 0], ["Ni", "8j", 0.1421, 0.1662, 0.3432]], "relaxed_in": "r²SCAN", "starting_structure": "a calculated one, made by putting other elements into a structure from the Materials Project or the Crystallography Open Database and relaxing it with the learned potential PET-OMat"}, "values": {"magnetic_order": "ferromagnetic", "kind_of_order_is_decided_in_this_method": true, "net_moment_μB_per_formula_unit": 6.02, "magnetisation_T": 0.6, "site_moments_μB": {"Zr": -0.21, "Fe": 2.65, "Ni1": 0.55, "Ni2": 0.33}, "spin_polarisation_at_fermi_level_percent": -10, "list_of_orders": [{"order": "parallel spins", "energy_meV_per_magnetic_atom": 0}, {"order": "spins opposed in none of the Fe–Fe pairs at 2.32 Å, none at 4.19 Å and half at 6.07 Å", "energy_meV_per_magnetic_atom": 6.9}, {"order": "spins opposed in none of the Fe–Fe pairs at 2.32 Å, none at 4.19 Å and all at 6.07 Å", "energy_meV_per_magnetic_atom": 16.5}, {"order": "spins opposed in none of the Fe–Fe pairs at 2.32 Å, all at 4.19 Å and all at 6.07 Å", "energy_meV_per_magnetic_atom": 49}, {"order": "spins opposed in all of the Fe–Fe pairs at 2.32 Å, none at 4.19 Å and all at 6.07 Å", "energy_meV_per_magnetic_atom": 182}]}, "ground_state": {"method": "r²SCAN", "program": "dft", "energy_above_hull_meV_per_atom": 36}, "notes_on_the_results": {"notes": ["By their coarse meshes of k-points, the list's energies can be several meV off.", "The polarisation is averaged over about 0.1 eV, and is negative since it favours the minority spin.", "This is the lowest state found from 13 collinear starts. The list's distances and energies, per magnetic atom, are from rougher runs with fewer k-points, on the structure relaxed from parallel spins. With the two compared states relaxed and with the full k-points, the best other state of short period (spins opposed in none of the pairs at 2.32 Å, none at 4.19 Å and all at 6.07 Å) lies 14.4 meV per magnetic atom higher. An order that turns over less often, as with two layers up and two down, or unevenly, as with one spin in four, lies closer to parallel spins, at +7.0 meV per magnetic atom with the full k-points, but isn't counted as the best other state. The list leaves out further states, from +54 up. The atoms that count as magnetic here are all of the Fe and 1/5 of the Ni."]}}